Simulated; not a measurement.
{"material": "monolayer MoSi₂N₄ on Pb(100)", "family": "contacts to monolayer semiconductors", "design": {"channel": "MoSi2N4", "contact": "Pb", "face": "(100)"}, "system": "monolayer MoSi₂N₄ on Pb(100)", "channel": "MoSi₂N₄", "contact": "Pb", "contact_structure": "fcc", "contact_face": "(100)", "method": "One unstrained sheet on a slab of the contact, relaxed in r²SCAN+rVV10 by our DFT code, with 0.1 eV of Gaussian smearing, from a structure that the learned potential PET-MAD had chosen and relaxed. The free sheet's HSE06 band edges, with spin–orbit shifts from r²SCAN in VASP, are placed by the electrostatic potential at the sheet's innermost atoms. The values are the cells' weighted mean.", "check_against_measurements": {"summary": "Against published spectra of 18 monolayers on clean conductors (such as those of Bruix et al.), hole barriers were 0.20 eV off (root mean square, and 0.64 at worst), and the change from one channel to another 0.13 eV off, while three monolayer transistors' electron barriers (Xing et al. and Liu et al.) were 0.16 to 0.63 eV under the calculated ones. The change from one contact to another is much less sure: in those spectra it was 0.23 eV off, no better than predicting no change (0.20), and in devices, mostly of thicker flakes that were calculated as one sheet, it was 0.34 eV off against 0.42, a gain that rests on one laboratory's series, with only 5 of 14 large calculated changes measured at half their size or more. One more measured contact gave no result, as its relaxation didn't settle. A later comparison, with one spectrum each of MoSSe, WSSe, PtTe₂, phosphorene, arsenene and PbI₂ (such as that of Sakano et al.), was worse: their hole barriers were 0.38 eV off (0.73 for phosphorene), and a change of channel 0.41 eV, against 0.73 for predicting none. Beyond those, only the dichalcogenides of Mo and W, PtSe₂, InSe and GaSe were compared. The other properties, the metallic compounds and most of the other contacts weren't.", "properties": {"electron barrier": {"bar": "missed, with an error of 0.23 eV in a change of contact in spectra, against 0.20 for predicting no change, though it met the bar in devices and, over all the spectra, for a change of channel", "least_change_taken_as_resolved": "0.45 eV"}, "hole barrier": {"bar": "missed, with an error of 0.23 eV in a change of contact in spectra, against 0.20 for predicting no change, though it met the bar in devices and, over all the spectra, for a change of channel", "least_change_taken_as_resolved": "0.45 eV"}}, "failed": {"a barrier's change between two contacts, against spectra": "an error in a change of 0.23 eV, against a bar of 0.40 and 0.20 for predicting no change, though it beat that against devices"}}, "limits": "This is an ideal, clean and static contact to an undoped sheet, unlike a metal that is evaporated straight onto one. The free sheet's edges are moved rigidly, which leaves out the contact's screening of the gap and the mixing of their states. Barriers read from transistors can be far lower. Only pure Fe, Co and Ni have spin, and no charge density wave is looked for, though a contact's free top layer can relax into one. The sheet can shift one thin slab's work function by up to about 0.3 eV.", "definitions": "The electron barrier is the sheet's conduction edge less the Fermi level, and the hole barrier the Fermi level less its valence edge. The spacing is between the two facing planes of atoms. The work of separation parts the two without letting either relax.", "free_sheet": {"structure": "MoSi₂N₄ type (α₁)", "lattice_A": [2.889, 2.889], "ionisation_energy_eV": 5.873, "electron_affinity_eV": 3.496}, "values": {"electron_barrier_eV": 0.177, "hole_barrier_eV": 2.2, "work_function_of_slab_underside_eV": 3.923, "vacuum_level_change_on_adding_sheet_eV": -0.252, "rigid_work_of_separation_J_per_m2": 0.291, "spacing_between_outer_planes_A": 3.556}, "cells": [{"contact_thickness": "4 planes", "contact_strains": [0.0102, -0.028], "area_A2": 36.15, "weight": 0.5, "values": {"electron_barrier_eV": 0.228, "hole_barrier_eV": 2.149, "work_function_of_slab_underside_eV": 3.994, "vacuum_level_change_on_adding_sheet_eV": -0.272, "rigid_work_of_separation_J_per_m2": 0.282, "spacing_between_outer_planes_A": 3.589}, "largest_force_eV_per_A": 0.003, "structure_from_learned_potential": {"cell_A": [[0.0, 5.004, 0.0], [-7.223, -2.502, 0.0], [0.0, 0.0, 31.912]], "symbols": ["Mo", "N", "Si", "N", "N", "Si", "N", "Mo", "N", "Si", "N", "N", "Si", "N", "Mo", "N", "Si", "N", "N", "Si", "N", "Mo", "N", "Si", "N", "N", "Si", "N", "Mo", "N", "Si", "N", "N", "Si", "N", "Pb", "Pb", "Pb", "Pb", "Pb", "Pb", "Pb", "Pb", "Pb", "Pb", "Pb", "Pb"], "positions_A": [[-12.889, 2.538, 21.413], [-12.89, 4.207, 22.672], [-12.89, 4.206, 24.407], [-11.444, 3.372, 24.912], [-12.89, 4.207, 20.147], [-12.889, 4.208, 18.424], [-11.444, 3.374, 17.911], [-10.0, 2.538, 21.412], [-10.001, 4.207, 22.672], [-10.0, 4.206, 24.407], [-8.555, 3.372, 24.912], [-10.001, 4.207, 20.148], [-9.998, 4.207, 18.426], [-8.553, 3.374, 17.913], [-11.445, 5.04, 21.412], [-11.446, 6.709, 22.672], [-11.445, 6.708, 24.407], [-10.0, 5.874, 24.912], [-11.445, 6.71, 20.148], [-11.445, 6.71, 18.427], [-9.999, 5.876, 17.911], [-7.111, 2.538, 21.412], [-7.112, 4.207, 22.672], [-7.111, 4.206, 24.407], [-5.666, 3.372, 24.912], [-7.111, 4.208, 20.149], [-7.11, 4.208, 18.428], [-5.666, 3.374, 17.912], [-8.556, 5.04, 21.412], [-8.556, 6.709, 22.672], [-8.556, 6.708, 24.407], [-7.111, 5.874, 24.912], [-8.557, 6.709, 20.147], [-8.554, 6.709, 18.424], [-7.11, 5.875, 17.912], [-2.406, 2.513, 14.548], [0.003, 0.003, 14.569], [-4.817, 0.011, 14.55], [-2.408, 0.0, 12.183], [-7.223, 0.0, 12.183], [-4.816, 2.502, 12.183], [-2.408, 2.502, 9.372], [-7.223, 2.502, 9.372], [-4.816, 0.0, 9.372], [-2.408, 0.0, 7.0], [-7.223, 0.0, 7.0], [-4.816, 2.502, 7.0]]}, "structure_after_dft": {"cell_A": [[0.0, 5.004, 0.0], [-7.223, -2.502, 0.0], [0.0, 0.0, 31.912]], "symbols": ["Mo", "N", "Si", "N", "N", "Si", "N", "Mo", "N", "Si", "N", "N", "Si", "N", "Mo", "N", "Si", "N", "N", "Si", "N", "Mo", "N", "Si", "N", "N", "Si", "N", "Mo", "N", "Si", "N", "N", "Si", "N", "Pb", "Pb", "Pb", "Pb", "Pb", "Pb", "Pb", "Pb", "Pb", "Pb", "Pb", "Pb"], "positions_A": [[-12.907, 2.532, 21.418], [-12.907, 4.2, 22.663], [-12.907, 4.2, 24.397], [-11.462, 3.366, 24.893], [-12.907, 4.2, 20.173], [-12.907, 4.2, 18.44], [-11.462, 3.366, 17.946], [-10.018, 2.532, 21.418], [-10.018, 4.2, 22.663], [-10.018, 4.2, 24.397], [-8.573, 3.366, 24.893], [-10.018, 4.2, 20.174], [-10.018, 4.2, 18.44], [-8.573, 3.366, 17.944], [-11.462, 5.034, 21.418], [-11.463, 6.702, 22.663], [-11.462, 6.702, 24.397], [-10.018, 5.868, 24.893], [-11.463, 6.702, 20.174], [-11.463, 6.702, 18.44], [-10.018, 5.868, 17.946], [-7.129, 2.532, 21.418], [-7.129, 4.2, 22.662], [-7.129, 4.2, 24.397], [-5.684, 3.366, 24.893], [-7.129, 4.2, 20.173], [-7.128, 4.2, 18.439], [-5.684, 3.366, 17.944], [-8.573, 5.034, 21.418], [-8.573, 6.702, 22.663], [-8.573, 6.702, 24.397], [-7.129, 5.868, 24.893], [-8.573, 6.702, 20.174], [-8.573, 6.702, 18.44], [-7.129, 5.868, 17.944], [-2.408, 2.509, 14.355], [-0.0, -0.001, 14.357], [-4.816, 0.005, 14.355], [-2.408, 0.0, 12.047], [-7.223, 0.0, 12.047], [-4.816, 2.502, 12.047], [-2.408, 2.502, 9.304], [-7.223, 2.502, 9.304], [-4.816, 0.0, 9.304], [-2.408, 0.0, 6.992], [-7.223, 0.0, 6.992], [-4.816, 2.502, 6.992]]}}, {"contact_thickness": "5 planes", "contact_strains": [0.0102, -0.028], "area_A2": 36.15, "weight": 0.5, "values": {"electron_barrier_eV": 0.125, "hole_barrier_eV": 2.252, "work_function_of_slab_underside_eV": 3.853, "vacuum_level_change_on_adding_sheet_eV": -0.232, "rigid_work_of_separation_J_per_m2": 0.3, "spacing_between_outer_planes_A": 3.522}, "largest_force_eV_per_A": 0.011, "structure_from_learned_potential": {"cell_A": [[0.0, 5.004, 0.0], [-7.223, -2.502, 0.0], [0.0, 0.0, 34.369]], "symbols": ["Mo", "N", "Si", "N", "N", "Si", "N", "Mo", "N", "Si", "N", "N", "Si", "N", "Mo", "N", "Si", "N", "N", "Si", "N", "Mo", "N", "Si", "N", "N", "Si", "N", "Mo", "N", "Si", "N", "N", "Si", "N", "Pb", "Pb", "Pb", "Pb", "Pb", "Pb", "Pb", "Pb", "Pb", "Pb", "Pb", "Pb", "Pb", "Pb", "Pb"], "positions_A": [[-7.707, 1.842, 23.869], [-7.708, 3.51, 25.129], [-7.708, 3.509, 26.865], [-6.263, 2.675, 27.369], [-7.706, 3.51, 22.605], [-7.706, 3.511, 20.885], [-6.261, 2.677, 20.364], [-4.818, 1.841, 23.869], [-4.818, 3.51, 25.129], [-4.818, 3.509, 26.864], [-3.373, 2.675, 27.369], [-4.818, 3.511, 22.604], [-4.815, 3.509, 20.886], [-3.369, 2.676, 20.365], [-6.262, 4.343, 23.869], [-6.263, 6.012, 25.129], [-6.263, 6.011, 26.864], [-4.818, 5.177, 27.369], [-6.261, 6.013, 22.603], [-6.263, 6.012, 20.883], [-4.815, 5.178, 20.361], [-1.928, 1.841, 23.869], [-1.929, 3.51, 25.129], [-1.929, 3.509, 26.865], [-0.484, 2.675, 27.369], [-1.929, 3.51, 22.605], [-1.925, 3.511, 20.885], [-0.482, 2.676, 20.369], [-3.372, 4.343, 23.87], [-3.374, 6.012, 25.129], [-3.374, 6.011, 26.864], [-1.929, 5.178, 27.369], [-3.375, 6.013, 22.603], [-3.367, 6.012, 20.883], [-1.925, 5.178, 20.369], [-2.429, 2.496, 17.091], [0.021, -0.007, 17.096], [-4.819, 0.012, 17.135], [-2.408, 0.0, 14.656], [-7.223, 0.0, 14.656], [-4.816, 2.502, 14.656], [-2.408, 2.502, 12.07], [-7.223, 2.502, 12.07], [-4.816, 0.0, 12.07], [-2.408, 0.0, 9.42], [-7.223, 0.0, 9.42], [-4.816, 2.502, 9.42], [-2.408, 2.502, 7.0], [-7.223, -2.502, 7.0], [-4.816, 0.0, 7.0]]}, "structure_after_dft": {"cell_A": [[0.0, 5.004, 0.0], [-7.223, -2.502, 0.0], [0.0, 0.0, 34.369]], "symbols": ["Mo", "N", "Si", "N", "N", "Si", "N", "Mo", "N", "Si", "N", "N", "Si", "N", "Mo", "N", "Si", "N", "N", "Si", "N", "Mo", "N", "Si", "N", "N", "Si", "N", "Mo", "N", "Si", "N", "N", "Si", "N", "Pb", "Pb", "Pb", "Pb", "Pb", "Pb", "Pb", "Pb", "Pb", "Pb", "Pb", "Pb", "Pb", "Pb", "Pb"], "positions_A": [[-7.718, 1.833, 23.91], [-7.718, 3.501, 25.154], [-7.718, 3.501, 26.889], [-6.274, 2.667, 27.385], [-7.718, 3.501, 22.665], [-7.719, 3.502, 20.932], [-6.274, 2.667, 20.437], [-4.829, 1.832, 23.91], [-4.829, 3.5, 25.154], [-4.829, 3.501, 26.889], [-3.384, 2.667, 27.385], [-4.829, 3.501, 22.666], [-4.829, 3.5, 20.934], [-3.384, 2.667, 20.437], [-6.274, 4.335, 23.91], [-6.274, 6.003, 25.154], [-6.274, 6.003, 26.889], [-4.829, 5.169, 27.385], [-6.273, 6.003, 22.666], [-6.274, 6.003, 20.933], [-4.829, 5.169, 20.438], [-1.94, 1.833, 23.91], [-1.94, 3.501, 25.154], [-1.94, 3.501, 26.889], [-0.495, 2.667, 27.385], [-1.94, 3.501, 22.665], [-1.939, 3.502, 20.932], [-0.495, 2.667, 20.436], [-3.384, 4.335, 23.91], [-3.384, 6.003, 25.154], [-3.384, 6.003, 26.889], [-1.94, 5.169, 27.385], [-3.384, 6.003, 22.666], [-3.383, 6.003, 20.933], [-1.94, 5.17, 20.436], [-2.415, 2.499, 16.913], [0.006, -0.002, 16.912], [-4.815, 0.005, 16.919], [-2.408, 0.0, 14.553], [-7.223, 0.0, 14.553], [-4.816, 2.502, 14.553], [-2.408, 2.502, 11.946], [-7.223, 2.502, 11.946], [-4.816, 0.0, 11.946], [-2.408, 0.0, 9.318], [-7.223, 0.0, 9.318], [-4.816, 2.502, 9.318], [-2.408, 2.502, 6.967], [-7.223, -2.502, 6.967], [-4.816, 0.0, 6.967]]}}], "run_times": ["starting structure from the learned potential PET-MAD, 2 runs (47 to 50 atoms): 41 to 53 s each on 16 vCPUs (AMD EPYC).", "r²SCAN+rVV10 relaxation in our DFT code, 2 runs (47 to 50 atoms): 355 to 570 s each on 16 vCPUs (AMD EPYC, Intel Xeon).", "r²SCAN+rVV10 single point in our DFT code, 2 runs (47 to 50 atoms): 97 to 157 s each on 16 vCPUs (AMD EPYC).", "r²SCAN+rVV10 single points on the whole and its two parts in our DFT code, 2 runs (47 to 50 atoms): 54 to 58 s each on 16 vCPUs (AMD EPYC)."]}